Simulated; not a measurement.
{"property": "capture of carriers at a defect's level", "host": "Hf₀.₅Zr₀.₅O₂ in hafnia's polar orthorhombic form, with Hf and Zr in alternate (001) planes", "formula": "HfZrO4", "space_group": "Pc", "defect": "a vacancy of Zr", "symbol": "v_Zr", "level": "(-2/-3)", "method": "Every value is calculated by DFT, and not measured, in our plane-wave PAW DFT code. Each is under its method's name: the screened hybrid HSE06; DD-r²SCAN, which is r²SCAN with a share of 1/ε∞ = 0.205 of unscreened exact exchange; the middle-range hybrid HISS; or plain r²SCAN, whose gap is too narrow. The cell has 144 sites, on r²SCAN's lattice, with one mean-value k-point and smooth cutoffs centred on 510 eV (HSE06 and HISS) and 540 eV (DD-r²SCAN and r²SCAN). Each charge's start came from a search of many sites, shapes and spins in r²SCAN and HSE06, on an earlier build. HSE06 relaxed those starts. To find two states that a downhill path joins, one charge's structure is then given the other charge and relaxed. Each method relaxed both states at those spins, and followed each along the line through the minima, with closed shells kept unpolarised. Lower electronic states were searched for at both minima's structures, and not at the other points. The points take a looser SCF tolerance than the default, which moved a test's energy by under 0.2 meV. Where the carrier leaves its orbital on the defect, the difference of the two curves is extended as a straight line. Levels have Kumagai and Oba's correction (Phys. Rev. B 89, 195205), and count from that method's own band edges. The ions beyond the cell are added, as a second vibration that a point charge displaces, to the relaxation energies, Huang–Rhys factors, light, barriers and cross-sections. Cross-sections follow Alkauskas, Yan and Van de Walle (Phys. Rev. B 90, 075202), on each method's anharmonic curves. All take HSE06's electron–phonon coupling with the bands within 26 meV of the edge, uncorrected for the cell's charge, and a point charge's Sommerfeld factor at HSE06's harmonic mean mass. That analysis is by our own code. There is no spin–orbit coupling, dispersion term, vibrational entropy or narrowing of the gap by vibrations.", "lab_check": {"result": "This kind missed most of the marks that were set before it was compared with measurements. Only its levels passed. The figures are HSE06's, mostly for Si, Ge and GaN, and no gate oxide or silicon nitride was checked.", "levels": "Passed in HSE06 and DD-r²SCAN, and missed in the other two. 55 of 57 were found, and missed by 0.13 eV on average (10% of the gap), and by up to 0.67. DD-r²SCAN's missed by 0.13, HISS's by 0.18 and r²SCAN's by 0.28. Differences within a host missed by 0.14 eV, which is 90% of their mean size, though those over 0.2 eV had the right sign in 93% of pairs. The only three in oxides (Ga₂O₃ and ZnO) were all about 0.4 eV too shallow (34 to 71% of their depth). HSE06's gaps of GaN and AlN are 8% too narrow, and the other hybrids' 5 to 16% too wide. Oxides' gaps may be further off.", "relaxation_energies": "Missed. 20 were too large by 0.17 eV on average (53% of the measured mean), as an offset and not a factor, and the other hybrids' were larger still. In GaN about 0.07 eV of that comes from how the measured ones are defined. Changes within a host were good to 28%, and those over 0.1 eV had the right sign in 96% of pairs. Ten phonon energies were 37% too low, largely as they leave out the ions beyond the cell.", "light": "Missed. All 16 energies were too low, by 0.45 eV on average (17%; DD-r²SCAN's missed by 12% and HISS's by 11%) and by up to 1.3 in ZnO, though changes over 0.2 eV within a host all had the right sign. Ten widths in GaN were within 11% on average, but their order was unreliable.", "cross_sections": "Missed badly. 30 of 44 got a value. The 16 that release under three times their relaxation energy were off by a median factor of 10, and by up to 10⁵. The other 14 were off by a median factor of about 6,000, and by up to 10¹⁰ or more, nearly all too low, as were all 7 at attractive centres.", "barriers": "Missed. The cross-sections' own had a value for only 11, which missed by 0.02 eV on average, or as much as their size. Of the 16 classical barriers on the curves, 8 were under 0.1 eV, and the rest were 0.12 to 2.3 eV. So a high barrier or a small cross-section here doesn't show that the real capture is slow."}, "known_error": "A random sample, of 69 levels of 25 defects, was repeated in HSE06 in a cell about twice as large, at one k-point. In gaps over 2 eV the levels moved by 0.3% of the gap on average, the relaxation energies by 1.5% of their mean and the barriers by 5% of theirs. In narrower gaps those were 1.3%, 7% and 27%, the last mostly in a few cases. Cross-sections typically moved under twofold, but at worst by over 10⁵ (in Ge). By the later, fuller set of those repeats, about one in nine distances between the minima, and one in seven Huang–Rhys factors, moved by 10% or more. Searching 26 crossings in all coordinates changed their barriers by about 20% of their mean, and lowered 5 by over 0.1 eV. In a small cell, VASP's HSE06 repeated 172 sums of the two relaxation energies to 0.3% of their mean in the wider gaps, and to 0.5% in the narrower. In one more it ended in another electronic state, and was 55% higher. A barrier that rests on an extended curve is rough. Searching 61 defects again, with three times the random moves, found a lower state at 7 of their 183 stable charges (4%).", "definitions": "Q is the mass-weighted distance along the straight line from the higher charge's minimum (x = 0) to the lower's (x = 1). A charge's relaxation energy is its energy at the other's structure above its own minimum. Its phonon energy is from the cell's curvature along Q about that minimum, and its Huang–Rhys factor counts the phonons in its relaxation. A barrier on the curves is the least classical energy at which the two states meet, with the carrier at its band's edge. Tunnelling or a crossing off the line can make a real activation energy far lower, and a repulsive centre's field adds to it. Marcus's is (released − λ)²/4λ, for the mean relaxation energy λ, where the two are within twofold. A capture is inverted if it releases more than the final charge's relaxation energy. Light's energies are vertical ones, between the level and that band's edge. They're given where they lie in the gap and both charges keep the carrier on the defect, and don't show that it glows. A width is at half height, for a Gaussian. It takes one vibration along the line for all those in the cell, and so is narrower than they would give wherever soft and stiff ones both take part. A cross-section is for direct capture by many phonons alone, into one final structure, and is the coefficient over √(3kT/m), with the density-of-states mass. It leaves out capture through excited or hydrogen-like states, other vibrations, Auger capture and light, so a real one can be far larger. The carrier is taken to be in its band, though many oxides trap holes by themselves. A host's atom between the sites, with an empty site beside it, has sometimes just swung aside by about 1 Å, with its bonds whole. A small v is a vacancy.", "notes_with_values_in_HSE06_unless_they_name_another_method": ["In this host HSE06 traps a hole with no defect, about 0.35 eV from its band's edge. So a defect binds one only by as much as its level is deeper than that.", "Some of these results are doubtful; see the notes after them."], "band_gap_eV": {"HSE06": 5.62, "DD-r²SCAN": 6.33, "HISS": 6.49, "r²SCAN": 4.47}, "level_above_valence_band_eV": {"HSE06": 2.18, "DD-r²SCAN": 2.27, "HISS": 2.66, "r²SCAN": 1.2}, "distance_between_the_minima_u½Å": {"HSE06": 5.62, "DD-r²SCAN": 5.57, "HISS": 5.56, "r²SCAN": 5.53}, "longest_move_of_an_atom_Å": {"HSE06": 1.07, "DD-r²SCAN": 1.06, "HISS": 1.07, "r²SCAN": 1.03}, "part_of_each_relaxation_energy_from_ions_beyond_the_cell_eV": 0.29, "states": [{"charge": -2, "net_spin_μB": 0, "structure_in_HSE06": "A 7-fold site of Zr is empty. Of the host's other atoms, these have drawn together: O–O from 2.73 to 1.45 Å. Of the host's other atoms, these have drawn apart: Zr–O from 2.16 to 3.25 Å.", "relaxation_is_a_rough_one_from_an_extended_curve_in": "r²SCAN", "relaxation_energy_eV": {"HSE06": 2.85, "DD-r²SCAN": 2.9, "HISS": 3.65, "r²SCAN": 1.72}, "phonon_energy_meV": {"HSE06": 88, "DD-r²SCAN": 88, "HISS": 97, "r²SCAN": 79}, "Huang_Rhys_factor": {"HSE06": 32.0, "DD-r²SCAN": 33.0, "HISS": 38.0, "r²SCAN": 22.0}}, {"charge": -3, "net_spin_μB": 1, "structure_in_HSE06": "A 7-fold site of Zr is empty.", "relaxation_is_a_rough_one_from_an_extended_curve_in": "HSE06, DD-r²SCAN, HISS and r²SCAN", "relaxation_energy_eV": {"HSE06": 4.35, "DD-r²SCAN": 4.64, "HISS": 4.94, "r²SCAN": 4.05}, "phonon_energy_meV": {"HSE06": 47, "DD-r²SCAN": 47, "HISS": 49, "r²SCAN": 45}, "Huang_Rhys_factor": {"HSE06": 90.0, "DD-r²SCAN": 96.0, "HISS": 98.0, "r²SCAN": 87.0}}], "electron_capture": {"reaction": "v_Zr(-2) + e⁻ → v_Zr(-3)", "centre": "repulsive", "energy_released_eV": {"HSE06": 3.44, "DD-r²SCAN": 4.06, "HISS": 3.83, "r²SCAN": 3.27}, "barrier_rests_on_an_extended_curve_in": "HSE06, DD-r²SCAN, HISS and r²SCAN", "barrier_on_the_curves_eV": {"DD-r²SCAN": 0.04, "r²SCAN": 0.08}, "Marcus's_barrier_eV": {"HSE06": 0.0, "DD-r²SCAN": 0.01, "HISS": 0.01}, "no_cross_section": "No usable electron–phonon coupling was obtained."}, "hole_capture": {"reaction": "v_Zr(-3) + h⁺ → v_Zr(-2)", "centre": "attractive", "energy_released_eV": {"HSE06": 2.18, "DD-r²SCAN": 2.27, "HISS": 2.66, "r²SCAN": 1.2}, "barrier_rests_on_an_extended_curve_in": "r²SCAN", "Marcus's_barrier_eV": {"HSE06": 0.14, "DD-r²SCAN": 0.15, "HISS": 0.15}, "no_cross_section": "No usable electron–phonon coupling was obtained."}, "agreement_between_methods": {"the_level_lies": {"in the gap's lower half": "HSE06, DD-r²SCAN, HISS and r²SCAN"}, "the_lower_barrier_on_the_curves_is": {"the electron's": "HSE06, DD-r²SCAN, HISS and r²SCAN"}, "the_electron's_capture_is": {"not inverted": "HSE06, DD-r²SCAN, HISS and r²SCAN"}, "the_hole's_capture_is": {"not inverted": "HSE06, DD-r²SCAN, HISS and r²SCAN"}, "range_of_λ_among_the_hybrids_as_percent_of_its_mean": 18}, "atoms_in_HSE06": {"orbital_that_takes_the_carrier": "By Löwdin's projections at x = 0.44 and one k-point, which can make like atoms differ, it has 50% on O1 (mostly p) and 31% on O2 (mostly p), and 2% on the half of the atoms that is furthest from the defect.", "bonds_and_near_distances_that_change_most_Å_from_-2_to_-3": ["O2–O1 1.450 → 2.825", "Zr2–O1 3.247 → 2.131", "O4–O1 3.211 → 4.164", "O1–O9 2.90 → 2.22", "O5–O1 3.885 → 4.558", "O2–Hf2 2.783 → 3.179", "Hf1–O2 2.225 → 2.006", "Zr1–O2 2.133 → 1.916", "O2–O6 4.074 → 4.266", "Zr3–O8 3.011 → 3.163"], "shortest_distances_between_a_vacancy's_neighbours_Å": ["O–O 1.45 → 2.82 (2.73 in the perfect crystal)", "O–O 2.72 → 2.73 (2.54 in the perfect crystal)", "O–O 2.74 → 2.73 (2.56 in the perfect crystal)", "O–O 2.78 → 2.76 (2.56 in the perfect crystal)", "O–O 2.79 → 2.79 (2.53 in the perfect crystal)", "O–O 2.87 → 2.88 (2.66 in the perfect crystal)"], "columns": "atom | place at x = 0, in Å from the defect's middle | move to x = 1, in Å | moments at x = 0 and 1, in μB | Bader charges likewise", "nearest_atoms": ["O1 | -0.08 -1.45 -0.88 | 0.90 -0.55 0.22 | 0.00 0.77 | -0.66 -0.83", "O2 | -1.51 -1.23 -0.93 | -0.35 0.11 0.06 | 0.00 0.01 | -0.80 -1.28", "O3 | 1.53 1.06 1.32 | 0.00 -0.01 0.00 | 0.00 0.00 | -1.31 -1.32", "O4 | -1.22 1.51 -1.40 | -0.02 0.04 0.01 | 0.00 0.00 | -1.34 -1.35", "O5 | -1.32 1.47 1.38 | 0.00 0.01 0.00 | 0.00 0.00 | -1.33 -1.33", "O6 | 1.74 1.19 -1.41 | -0.02 -0.03 0.01 | 0.00 0.00 | -1.32 -1.33", "O7 | -0.58 -0.99 2.27 | 0.01 0.01 0.00 | 0.00 0.00 | -1.30 -1.31", "Hf1 | -2.24 0.09 -2.57 | -0.01 -0.07 0.10 | 0.00 0.00 | 2.78 2.78", "O8 | -0.65 -1.04 -3.45 | 0.08 0.01 0.14 | 0.00 0.00 | -1.36 -1.38", "Hf2 | 0.21 -2.66 -2.58 | 0.09 -0.04 -0.01 | 0.00 0.01 | 2.76 2.76", "Zr1 | -2.65 -2.76 0.04 | 0.02 0.11 -0.04 | 0.00 0.00 | 2.73 2.69", "Zr2 | 2.75 -2.70 0.12 | -0.04 0.04 -0.04 | 0.00 0.00 | 2.70 2.72", "O9 | 1.59 -3.79 -1.24 | 0.01 -0.20 -0.01 | 0.00 0.16 | -1.40 -1.31", "Zr3 | -2.62 -2.65 -5.06 | -0.02 -0.01 -0.01 | 0.00 0.00 | 2.73 2.73"]}, "curves_in_HSE06": {"columns": "x | Q in u½Å | the cell's energy in eV above its own minimum, of v_Zr(-2) | of v_Zr(-3). Brackets mark a point that the curve leaves out, as one charge's electrons are changing their state there or before it, and a dash one that wasn't obtained.", "points": ["-0.24 | -1.37 | 2.661 | –", "-0.19 | -1.09 | 1.448 | –", "-0.14 | -0.77 | 0.633 | –", "-0.09 | -0.52 | 0.255 | (4.009)", "0.00 | 0.00 | 0.000 | (3.671)", "0.11 | 0.62 | 0.232 | 2.983", "0.22 | 1.25 | 0.729 | 2.112", "0.33 | 1.87 | 1.297 | 1.482", "0.44 | 2.50 | 1.823 | 1.073", "0.56 | 3.12 | 2.237 | 0.798", "0.67 | 3.75 | 2.468 | 0.565", "0.78 | 4.37 | 2.556 | 0.300", "0.89 | 5.00 | 2.568 | 0.085", "1.00 | 5.62 | 2.564 | 0.000", "1.15 | 6.45 | (2.745) | 0.205", "1.24 | 6.99 | (3.127) | 0.647", "1.34 | 7.53 | (3.866) | 1.454", "1.43 | 8.03 | – | 2.662"]}, "host_crystal": {"primitive_cell_Å": ["0.0000 5.0511 0.0000", "-0.0077 0.0000 5.0781", "5.2654 0.0000 -0.0080"], "supercell_matrix": [[-2, 1, -1], [1, -2, -1], [-1, -2, 1]], "nearest_image_Å": 12.5, "means_over_directions_in_r²SCAN": {"optical_permittivity": 4.88, "static_permittivity": 23.6, "mean_longitudinal_optical_phonon_meV": 83}, "masses_of_one_band_and_valley_in_HSE06": {"electron": {"density_of_states": 1.8, "harmonic_mean": 1.8}, "hole": {"density_of_states": 2.5, "harmonic_mean": 1.7}}}, "notes_on_the_results": {"notes_with_values_in_HSE06_unless_they_name_another_method": ["At the other charge's structure v_Zr(-2) has a lower electronic state than the one whose values are given: by 0.97 eV in HSE06 (net spin 2 μB), 1.20 eV in DD-r²SCAN (net spin 2 μB) and 1.54 eV in HISS (net spin 2 μB).", "This v_Zr(-3) lies 0.07 eV above the lowest that was found at that charge, and so is metastable. The level between the two charges' lowest states is at 2.11 eV from the valence band's edge.", "v_Zr(-3) is never the lowest charge (a negative U), by at least 0.16 eV: -2 and -4 are equal at 1.95 eV from the valence band's edge.", "In HSE06, DD-r²SCAN and HISS an atom moves by over 0.6 Å, so one straight vibration describes the change only roughly.", "In r²SCAN a curve has a hump between the minima, so the straight line is a poor path, and its barriers, phonon energies and cross-sections may be far off."]}, "run_times": ["HSE06 relaxation and search for lower electronic states in our DFT code, 4 runs (143 atoms): 25 to 67 s each on one H200.", "HSE06 in our DFT code: both charges' relaxations, the points of both curves, and the searches for lower electronic states (143 atoms): 307 s on one H200.", "HSE06 relaxation of the perfect supercell, and band edges in the primitive cell, in our DFT code (144 atoms): 24 s on one H200.", "HSE06 electron–phonon couplings with the band edges in our DFT code (143 atoms): 54 s on one H200.", "DD-r²SCAN in our DFT code: both charges' relaxations, the points of both curves, and the searches for lower electronic states (143 atoms): 390 s on one H200.", "DD-r²SCAN relaxation of the perfect supercell, and band edges in the primitive cell, in our DFT code (144 atoms): 24 s on one H200.", "HISS in our DFT code: both charges' relaxations, the points of both curves, and the searches for lower electronic states (143 atoms): 359 s on one H200.", "HISS relaxation of the perfect supercell, and band edges in the primitive cell, in our DFT code (144 atoms): 34 s on one H200.", "r²SCAN in our DFT code: both charges' relaxations, the points of both curves, and the searches for lower electronic states (143 atoms): 708 s on 32 vCPUs (AMD EPYC).", "r²SCAN relaxation of the perfect supercell, and band edges in the primitive cell, in our DFT code (144 atoms): 17 s on 32 vCPUs (AMD EPYC)."]}